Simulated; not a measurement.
{"formula": "Sr2Ru2Ge2N", "space_group": "C2/m", "property": "surface energy and work function", "of": {"face": "(1 0 0)", "terminations": ["N, with Sr at 0.54 Å beneath it as cut", "Sr, with RuGe at 1.18 Å beneath it as cut"]}, "method": {"name": "r²SCAN on a slab", "program": "dft", "known_error": "In our r²SCAN tests, work functions were 0.2 eV too low on average and up to 0.7 (37 faces of 16 crystals), and five elements' mean surface energies within 21% of measurement; compounds' are untested."}, "notes": ["The surface stress is rough: in our test on one face of a metal, it went from 0.8 to 1.9 N/m with the mesh and the thickness.", "The cut breaks 20.0 Sr–Ru (3.25 to 3.61 Å), 13.3 Sr–Ge (3.33 Å), 6.7 Sr–N (2.80 Å) and 3.3 Ru–N (1.86 Å) bonds per nm², for the two new faces together.", "The slab's two sides differ, so its energy and stress are their means, and any pair of numbers is in the order of the terminations.", "The slab is bare and stoichiometric. A learned potential (PET-OMat) chose its cut and starting positions, from which r²SCAN relaxed it, with its middle held. A reconstruction may have been missed, and no other thickness was tried."], "structure": {"cell": {"a": 11.524, "b": 4.092, "c": 7.339, "beta": 125.4}, "sites": [["Sr", "4i", 0.4423, 0, 0.6986], ["Ru", "4i", 0.1832, 0, 0.0708], ["Ge", "4i", 0.1835, 0, 0.736], ["N", "2a", 0, 0, 0]], "relaxed_in": "r²SCAN", "starting_structure": "a calculated one from the Alexandria database", "slab": {"atoms": 21, "thickness_A": 14.1, "surface_cell": {"a": 4.09, "b": 7.34, "gamma": 90.0}}}, "values": {"mean_surface_energy_J_per_m2": 1.2, "work_function_eV": [2.55, 2.25], "mean_tensile_surface_stress_averaged_over_directions_N_per_m": 0.4, "outer_atoms_move_out_from_slab_middle_A": [{"N": -0.49}, {"Sr": -0.24}]}, "ground_state": {"method": "r²SCAN", "program": "dft", "energy_above_hull_meV_per_atom": 0, "magnetic_order": "none"}, "notes_on_the_results": {"notes": ["Another cut of this face gives 1.14 J/m²."]}, "run_times": {"this_property": ["The learned potential PET-OMat, first guess at the structure, which DFT may not use (7 atoms): 10 s on 4 vCPUs (AMD EPYC).", "The learned potential PET-OMat, screening and relaxations of candidate slabs, 3 runs (at most 112 atoms): from 41 s (1 face) to 2.8 min (15 faces) on 16 vCPUs, summing to 4.1 min.", "r²SCAN relaxation in a fixed cell, 5 runs (cell with vacuum): from 28 s (21 atoms, 45 k-points, 5 steps) to 1.9 min (42 atoms, 25 k-points, 8 steps) on 16 vCPUs, summing to 4.5 min.", "r²SCAN single point, 10 runs: from 15 s (7 atoms, 1,568 k-points) to 61 s (42 atoms, 56 k-points, cell with vacuum) on 16 vCPUs (AMD EPYC), summing to 6.2 min.", "Together these used 4.0 vCPU-hours.", "These runs were for 5 cuts of its faces together."]}}